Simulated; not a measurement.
{"formula": "Th2AlSi2", "space_group": "Immm", "property": "Bader charges", "method": {"name": "r²SCAN, with Bader's analysis of the density", "program": "our DFT code", "known_error": "In our tests on over 100 crystals, our DFT code's and VASP's mean charges of an element differed by 0.01 e in the median, and by about 0.3 e at most, in perchlorates, where our DFT code's match a calculation with all the electrons."}, "notes": ["A Bader charge is not an oxidation state: in a salt it's usually smaller, and in an alloy it also counts how the atoms share the space.", "Our own script averages the atoms' charges, and gives any maximum of the density on a bond between two like atoms of a non-metal or metalloid to those atoms.", "Electrons between the atoms, as in an electride, count as an atom's unless the density has a maximum there.", "The values leave out spin–orbit coupling."], "structure": {"cell": {"a": 4.133, "b": 5.926, "c": 9.124}, "sites": [["Th", "4i", 0, 0, 0.2841], ["Al", "2b", 0, 0.5, 0.5], ["Si", "4g", 0, 0.2912, 0]], "relaxed_in": "r²SCAN", "starting_structure": "a calculated one from the Alexandria database"}, "values": {"mean_charges_e": {"Th": 1.35, "Al": 0.49, "Si": -1.6}, "mean_basin_volumes_Å3": {"Th": 24.3, "Al": 15.6, "Si": 23.7}}, "ground_state": {"method": "r²SCAN", "program": "our DFT code", "energy_above_hull_meV_per_atom": 0, "magnetic_order": "none"}, "run_times": {"this_property": ["Our DFT code, r²SCAN single point with Bader charges (5 atoms, 864 k-points): 20 s on 4 vCPUs (Intel Xeon)."]}}